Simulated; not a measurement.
{"formula": "La3PtZn3", "space_group": "Imm2", "property": "relaxed structure and formation energy", "method": {"name": "r²SCAN", "program": "dft", "known_error": "On alloys and other crystals with few anions or none in our tests, it missed measured formation enthalpies by 0.05 eV per atom and volumes by 1.5% on average. Its competing phases and elements may have used any of our builds. Put on one zero, their energies agreed within 0.13 meV per atom in nine of ten, but about one magnetic run in fifty ended in another state."}, "notes": ["A learned potential took the relaxation's first steps, and DFT finished it. No distortion of lower symmetry was looked for, except any that an order of spins or orbitals brings, so the crystal may be unstable against one.", "The values with spin–orbit coupling rest on a further run, with no atom moved. All the others leave it out.", "The hull is built from a list of measured and predicted phases of these elements, in the same method. Most of those were relaxed by a learned potential and then loosely by DFT, which in a few left the potential's cell as it was.", "In our tests the cohesive energies of 22 transition metals missed by 0.4 eV per atom on average, and a compound carries its elements' errors in proportion.", "The states at the Fermi level are averaged over about 0.1 eV.", "A label such as La1 counts that element's sites, in the structure's order.", "The formation energy is relative to double hcp La, fcc Pt and hcp Zn.", "Our list of phases has no other structure of this formula, so none was compared."], "structure": {"cell": {"a": 3.923, "b": 4.545, "c": 19.865}, "sites": [["La", "2a", 0, 0, 0], ["La", "2a", 0, 0, 0.3669], ["La", "2b", 0, 0.5, 0.1733], ["Pt", "2b", 0, 0.5, 0.6129], ["Zn", "2a", 0, 0, 0.5423], ["Zn", "2a", 0, 0, 0.8137], ["Zn", "2b", 0, 0.5, 0.7444]], "relaxed_in": "r²SCAN", "before_relaxation": {"source": "a calculated one from the Alexandria database", "space_group": "Imm2", "cell": {"a": 3.864, "b": 4.595, "c": 19.979}, "sites": [["La", "2a", 0, 0, 0], ["La", "2a", 0, 0, 0.3706], ["La", "2b", 0, 0.5, 0.1744], ["Pt", "2b", 0, 0.5, 0.6145], ["Zn", "2a", 0, 0, 0.543], ["Zn", "2a", 0, 0, 0.8167], ["Zn", "2b", 0, 0.5, 0.7466]]}}, "values": {"formation_energy_eV_per_atom": -0.585, "energy_above_hull_meV_per_atom": 52, "cohesive_energy_eV_per_atom": 3.71, "band_gap_eV": 0.0, "states_at_fermi_level_per_eV_per_atom": 0.89, "unenhanced_sommerfeld_coefficient_mJ_per_K2_per_mol_of_atoms": 2.1, "density_g_per_cm3": 7.58, "volume_Å3_per_atom": 25.3, "magnetic_order": "none", "formation_energy_with_spin_orbit_eV_per_atom": -0.58, "band_gap_with_spin_orbit_eV": 0.0, "states_at_fermi_level_with_spin_orbit_per_eV_per_atom": 0.86, "dimensions_of_bonding": 3, "is_polar": true, "nearest_neighbours_Å": {"Pt–Zn": 2.61, "Zn–Zn": 2.66, "La–Pt": 2.98, "La–Zn": 3.12}, "neighbours": {"La1": "2 Pt at 2.98 Å, 5 Zn (4 at 3.12 and 1 at 3.70 Å) and 6 La (2 at 3.92 and 4 at 4.00 Å)", "La2": "7 Zn (2 at 3.13, 4 at 3.18 and 1 at 3.48 Å) and 6 La (2 at 3.92 and 4 at 4.00 Å)", "La3": "4 Pt at 3.23 Å, 8 Zn (2 at 3.26, 4 at 3.32 and 2 at 3.41 Å) and 2 La at 3.92 Å", "Pt": "3 Zn (1 at 2.61 and 2 at 2.67 Å) and 6 La (2 at 2.98 and 4 at 3.23 Å)", "Zn1": "2 Pt at 2.67 Å (117° apart) and 7 La (4 at 3.12, 2 at 3.26 and 1 at 3.48 Å)", "Zn2": "2 Zn at 2.66 Å (118° apart) and 7 La (4 at 3.18, 2 at 3.41 and 1 at 3.70 Å)", "Zn3": "1 Pt at 2.61 Å, 2 Zn at 2.66 Å and 6 La (2 at 3.13 and 4 at 3.32 Å)"}, "shortest_distances_of_other_pairs_Å": {"Pt–Pt": 3.92}, "lowest_mixture_of_other_formulas": [{"formula": "LaZn2", "space_group": "Imma", "share_of_atoms": 0.643, "formation_energy_eV_per_atom": -0.4, "structure_is_from": "the Materials Project"}, {"formula": "La4Pt3", "space_group": "R-3c", "share_of_atoms": 0.278, "formation_energy_eV_per_atom": -1.126, "structure_is_from": "Alexandria"}, {"formula": "La7Pt3", "space_group": "P6_3mc", "share_of_atoms": 0.079, "formation_energy_eV_per_atom": -0.844, "structure_is_from": "the Materials Project"}], "energy_above_that_mixture_meV_per_atom": 52}, "notes_on_the_results": {"notes": ["No lower state came from starting with parallel or opposed spins. The relaxation ended with a net 0.12 μB in its cell of 7 atoms, which counts as only a trace, so the final run had no spin."]}, "run_times": {"relaxation_and_ground_state": ["The learned potential PET-MAD, first guess at the structure, which DFT may not use (7 atoms): 9 s on 4 vCPUs (Intel Xeon).", "r²SCAN single point, 10 runs (7 atoms): from 15 s (192 k-points, light settings) to 80 s (200 k-points, spin-polarised, light settings) on 4 vCPUs (AMD EPYC), summing to 7.0 min.", "r²SCAN single point, 6 runs (14 atoms, spin-polarised, light settings): from 13 s (96 k-points) to 90 s (100 k-points) on 16 vCPUs (AMD EPYC), summing to 3.5 min.", "r²SCAN relaxation (7 atoms, 200 k-points, spin-polarised, 6 steps): 51 s on 16 vCPUs (AMD EPYC).", "r²SCAN single point with band energies (7 atoms, 240 k-points, bands at 239 k-points): 20 s on 16 vCPUs (AMD EPYC).", "r²SCAN single point with density of states (7 atoms, 144 k-points, 1,152-point k-mesh for the density of states): 10 s on 16 vCPUs (AMD EPYC).", "r²SCAN+SOC single point with density of states (7 atoms, 144 k-points, 1,152-point k-mesh for the density of states): 39 s on 16 vCPUs (AMD EPYC).", "Together these used 1.9 vCPU-hours."]}}